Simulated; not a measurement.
{"formula": "Sc3RhInAl2Ge2", "space_group": "Amm2", "property": "Bader charges", "method": {"name": "r²SCAN, with Bader's analysis of the density", "program": "our DFT code", "known_error": "In our tests on over 100 crystals, our DFT code's and VASP's mean charges of an element differed by 0.01 e in the median, and by about 0.3 e at most, in perchlorates, where our DFT code's match a calculation with all the electrons."}, "notes": ["A Bader charge is not an oxidation state: in a salt it's usually smaller, and in an alloy it also counts how the atoms share the space.", "Our own script averages the atoms' charges, and gives any maximum of the density on a bond between two like atoms of a non-metal or metalloid to those atoms.", "Electrons between the atoms, as in an electride, count as an atom's unless the density has a maximum there."], "structure": {"cell": {"a": 4.085, "b": 11.626, "c": 6.858}, "sites": [["Sc", "2a", 0, 0, 0], ["Sc", "4d", 0, 0.2079, 0.3822], ["Rh", "2a", 0, 0, 0.6126], ["In", "2b", 0.5, 0, 0.347], ["Al", "4e", 0.5, 0.1178, 0.7148], ["Ge", "4e", 0.5, 0.1731, 0.0835]], "relaxed_in": "r²SCAN", "starting_structure": "a calculated one from the Open Quantum Materials Database"}, "values": {"mean_charges_e": {"Sc": 1.52, "Rh": -3.04, "In": -0.19, "Al": 1.47, "Ge": -2.13}, "mean_basin_volumes_Å3": {"Sc": 11.8, "Rh": 29.9, "In": 21.4, "Al": 9.4, "Ge": 28.7}}, "ground_state": {"method": "r²SCAN", "program": "our DFT code", "energy_above_hull_meV_per_atom": 24, "magnetic_order": "none"}, "run_times": {"this_property": ["Our DFT code, r²SCAN single point with Bader charges (9 atoms, 540 k-points): 52 s on 4 vCPUs (AMD EPYC)."]}}